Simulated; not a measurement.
{"formula": "FeIrPd", "space_group": "P4/nmm", "property": "electric field gradients and quadrupole couplings", "method": {"name": "r²SCAN", "program": "our DFT code", "known_error": "These runs use our DFT code's usual PAW data, as the ground state did."}, "notes": ["The gradients are for atoms at rest. Vzz is the tensor's principal value of largest size. A coupling is the size of eQVzz/h, for the isotope's tabulated quadrupole moment Q (Stone, IAEA, INDC(NDS)-0833, 2021).", "Spin–orbit coupling is left out, which can move the gradients at and beside Ir. In our tests it moved some heavy elements' by next to nothing, and Bi's in Bi₂Se₃ by over half.", "The gradients are those of the magnetic state, whose order, uneven filling of the orbitals or slight distortion can give a site a gradient or an asymmetry that the structure's symmetry forbids. Where it makes a site's atoms differ, the largest is given. An NQR line leaves out the hyperfine field of that order, which would split it.", "The remaining notes are on the crystal's structure and ground state.", "r²SCAN puts the magnetic metals Cr, Fe and Co too low in energy beside many of their compounds, so one that has been made can seem unstable, most of all where that element is among its competing phases.", "r²SCAN can give a metal moments that are too large, or that the real one lacks, and can choose the wrong order."], "caution": "Some of these results are doubtful; see the notes after them.", "values": {"sites": {"Fe": {"Vzz_1e21_V_per_m2": 1.96, "asymmetry": 0.59}, "Ir": {"Vzz_1e21_V_per_m2": 3.09, "asymmetry": 0.64, "Vzz_axis": "along c", "isotope": "191Ir", "quadrupole_coupling_size_MHz": 60.9, "highest_NQR_line_MHz": 32.4}, "Pd": {"Vzz_1e21_V_per_m2": 2.48, "asymmetry": 0.18, "isotope": "105Pd", "quadrupole_coupling_size_MHz": 39.6, "highest_NQR_line_MHz": 11.8}}}, "structure": {"origin_choice": 2, "cell": {"a": 2.757, "c": 10.949}, "sites": [["Fe", "2c", 0.25, 0.25, 0.2444], ["Ir", "2c", 0.25, 0.25, 0.9115], ["Pd", "2c", 0.25, 0.25, 0.5934]], "relaxed_in": "r²SCAN", "starting_structure": "a calculated one from the Alexandria database"}, "ground_state": {"method": "r²SCAN", "program": "our DFT code", "energy_above_hull_meV_per_atom": 61, "magnetic_order": "antiferromagnetic"}, "notes_on_the_results": {"notes": ["At Ir, a coarser mesh of k-points changes the gradient by 11%.", "By Löwdin's projections in our DFT code, Ir's d orbitals hold 7.99 electrons, and dxy + dx²−y² − (dxz + dyz)/2 − dz² is −0.05, with z along the axis of Vzz. These counts move charge from anions to cations, so they compare only between sites with like neighbours, and to about 0.03 electron. A positive imbalance makes Vzz more positive, but uneven p orbitals, which aren't counted, often outweigh it.", "The gradient at Pd is what is left of large parts that cancel. In our repeats of gradients over 0.3 × 10²¹ V/m² that passed our other checks, our DFT code's and VASP's sizes differed by over a quarter at 3 of 36 sites of Pd.", "The gradient at Ir is less sure than the known error says.", "At Fe and Pd, a coarser mesh of k-points may change the gradient by up to a quarter, or by 0.04 × 10²¹ V/m² where it is small.", "The remaining notes are on the crystal's structure and ground state.", "Against the structure on which the magnetic orders were first compared, the lowest one's relaxation strains the crystal by up to 2.4% and shifts atoms by up to 0.05 Å."]}, "run_times": {"this_property": ["Our DFT code, r²SCAN single point with electric field gradients (12 atoms, 1,024 k-points, spin-polarised): 50 s on 16 vCPUs (Intel Xeon).", "Our DFT code, r²SCAN single point with electric field gradients on a coarser k-mesh as a check (12 atoms, 486 k-points, spin-polarised): 82 s on 4 vCPUs (Intel Xeon).", "Our DFT code, r²SCAN single point (12 atoms, 486 k-points, spin-polarised): 33 s on 16 vCPUs (AMD EPYC).", "Together these used 28 vCPU-minutes."]}}